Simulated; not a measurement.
{"formula": "NaB15", "space_group": "Imma", "property": "the gap, split-off energies, and Rashba and valley splittings of an insulator", "method": {"name": "a study of the band edges with spin–orbit coupling, starting from the crystal as relaxed in HSE06", "program": "dft", "settings": {"functional": "r2SCAN"}, "run_in": "r²SCAN with spin–orbit coupling", "as_run": ["The DFT code calculated the crystal again in r²SCAN with spin–orbit coupling, self-consistently and with no atom moved."], "in_general": "The DFT code finds the band edges self-consistently with spin–orbit coupling, on the ground state's structure. A Rashba or other linear coefficient is half the slope at which the spins' branches part, from where time reversal joins them. In r²SCAN, split-off energies lie typically 5% under the measurements in Carrier and Wei (arXiv:cond-mat/0403409). One giant Rashba splitting matches Sakano's photoemission (arXiv:1205.3005). The gaps are too narrow. The DFT code gives the levels and spins. Our own scripts take their differences and slopes, and take the crystal field out of a split-off energy by Hopfield's model."}, "notes": ["The DFT code calculated the crystal again in r²SCAN with spin–orbit coupling, self-consistently and with no atom moved."], "values": {"band_gap_with_spin–orbit_coupling_in_r²SCAN_in_eV": 0, "split-off_energy_of_the_valence_edge_in_r²SCAN_in_eV": null, "spin_splitting_at_the_valence_edge_in_r²SCAN_in_meV": null, "linear_coefficient_of_the_valence_edge's_spin_splitting_in_r²SCAN_in_eV_Å": null, "share_of_Rashba's_pattern_in_the_valence_edge's_spins_in_r²SCAN_in_%": null, "share_of_the_valence_edge's_spins_on_one_axis_in_r²SCAN_in_%": null, "overall_share_of_the_valence_edge's_spins_on_one_axis_in_r²SCAN_in_%": null, "split-off_energy_of_the_conduction_edge_in_r²SCAN_in_eV": null, "spin_splitting_at_the_conduction_edge_in_r²SCAN_in_meV": null, "linear_coefficient_of_the_conduction_edge's_spin_splitting_in_r²SCAN_in_eV_Å": null, "share_of_Rashba's_pattern_in_the_conduction_edge's_spins_in_r²SCAN_in_%": null, "share_of_the_conduction_edge's_spins_on_one_axis_in_r²SCAN_in_%": null, "overall_share_of_the_conduction_edge's_spins_on_one_axis_in_r²SCAN_in_%": null, "valley_splitting_of_the_valence_edge_in_r²SCAN_in_meV": null}, "structure": {"cell": {"a": 5.828, "b": 10.246, "c": 8.39}, "sites": [["Na", "4e", 0, 0.25, 0.1615], ["B", "4e", 0, 0.25, 0.7546], ["B", "8h", 0, 0.1017, 0.6518], ["B", "8h", 0, 0.145, 0.8954], ["B", "8h", 0, 0.1648, 0.453], ["B", "16j", 0.1602, 0.0473, 0.3344], ["B", "16j", 0.247, 0.0813, 0.5361]], "relaxed_in": "HSE06", "starting_structure": "a calculated one from the Materials Project"}, "notes_on_the_results": {"notes": ["Band gap with the coupling: none, or under 0.05 eV, against none without it. So the crystal has no band edges to tell of in this functional."]}, "run_times": {"this_calculation": ["r²SCAN single point (32 atoms, 192 k-points): 12 s on 16 vCPUs (Intel Xeon).", "r²SCAN+SOC single point with band energies (32 atoms, 144 k-points, with a search for the band edges over many further k-points): 34 s on 16 vCPUs (AMD EPYC).", "Together these used 12 vCPU-minutes."]}}